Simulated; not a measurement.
{"formula": "K2Pb2Ti2O7", "space_group": "P-3", "property": "spin–orbit splittings at the band edges", "method": {"name": "r²SCAN with spin–orbit coupling", "program": "dft", "known_error": "In our tests on 11 semiconductors with no atom heavier than tellurium, r²SCAN's split-off energies were typically 5% under the measured ones (in Carrier and Wei, arXiv:cond-mat/0403409), while its gaps are usually too narrow, and its spin splittings have had only one test against measurement (Sakano et al., arXiv:1205.3005)."}, "notes": ["The bands, and so the gap, were made self-consistent with spin–orbit coupling, with no atom moved.", "The crystal has an inversion, which with time reversal keeps every level twofold, so no band's spins are split.", "The remaining notes are on the crystal's structure and ground state.", "In a wide-gap oxide of Ti, V, Nb, Ta, Mo or W, the gap in r²SCAN is typically 0 to 15% below the measured edge of absorption, by our tests.", "With spin–orbit coupling a gap in r²SCAN is usually too narrow, so it needn't be nearer the real one than the gap without."], "values": {"r²SCAN_gap_without_the_coupling_eV": 3.55, "r²SCAN_gap_with_the_coupling_eV": 3.44, "valence_top_at": "Γ", "conduction_bottom_at": "A", "valence_spin_splitting_meV": 0, "valence_spin_splitting_coefficient_α_eV_Å": 0, "conduction_spin_splitting_meV": 0, "conduction_spin_splitting_coefficient_α_eV_Å": 0}, "structure": {"cell": {"a": 5.921, "c": 8.058}, "sites": [["K", "2d", "1/3", "2/3", 0.4255], ["Pb", "2d", "1/3", "2/3", 0.8675], ["Ti", "2c", 0, 0, 0.2293], ["O", "1a", 0, 0, 0], ["O", "6g", 0.1094, 0.33, 0.7029]], "relaxed_in": "r²SCAN", "starting_structure": "a calculated one, made by putting other elements into a structure from the Materials Project or the Crystallography Open Database and relaxing it with the learned potential PET-OMat"}, "ground_state": {"method": "r²SCAN", "program": "dft", "energy_above_hull_meV_per_atom": 0, "magnetic_order": "none"}, "notes_on_the_results": {"notes": ["Without the coupling, neither edge is a threefold level that lies clear of the other bands, so no split-off energy is given."]}, "run_times": {"this_property": ["r²SCAN+SOC single point with band energies (13 atoms, 36 k-points, with a search for the band edges over many further k-points): 10 s on 16 vCPUs (AMD EPYC)."]}}